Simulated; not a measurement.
{"formula": "BaMg2IrGa", "space_group": "P4/mmm", "property": "magnetic moments under pressure", "method": {"name": "r²SCAN, from cells of slightly less and more volume with the shape and atoms relaxed, at 0 K", "program": "dft", "known_error": "In our tests of r²SCAN on three strongly magnetic metals, the net moment's fall with pressure was within 12% of the measured one in two of them, but three times too small in YFe₂, and in 29 crystals whose d ln m/d ln V was 1 or more, another meta-GGA found no magnetic order in half, and typically differed by a factor of two in the rest."}, "notes": ["The values leave out spin–orbit coupling."], "caution": "The crystal's structure or ground state is in some doubt; see the notes after the results.", "values": {"log_moment_slope_with_log_volume": 1.53, "hydrostatic_bulk_modulus_GPa": 60.6}, "structure": {"cell": {"a": 5.087, "c": 4.859}, "sites": [["Ba", "1a", 0, 0, 0], ["Mg", "2e", 0, 0.5, 0.5], ["Ir", "1d", 0.5, 0.5, 0.5], ["Ga", "1c", 0.5, 0.5, 0]], "relaxed_in": "r²SCAN", "starting_structure": "a calculated one from the Open Quantum Materials Database"}, "ground_state": {"method": "r²SCAN", "program": "dft", "energy_above_hull_meV_per_atom": 0, "magnetic_order": "ferromagnetic", "kind_of_order_is_decided_in_this_method": false}, "notes_on_the_results": {"notes": ["With 2% less and more volume (steps of 0.02 in ln V), and the shape and atoms relaxed, in the same magnetic order, the pressure changes by +1.26 and −1.16 GPa, which is a bulk modulus of 60.6 GPa. Each 1% of volume changes a by 0.37% and c by 0.26%.", "The integral of the spin density's size, which is 0.06 μB per atom, changes by −3.41% when squeezed and by +2.71% when stretched, so d ln m/d ln V is 1.53. The net moment changes by −0.006 and +0.004 μB per formula unit.", "The remaining notes are on the crystal's structure and ground state.", "The magnetic order is undecided, since a rougher run with opposed spins, which are slight within the atomic spheres, ended near or below parallel spins and wasn't followed up. DFT often gives a metal weak moments that the real one lacks, so this one's may not be real."]}, "run_times": {"this_property": ["r²SCAN relaxation in a fixed cell, 5 runs (5 atoms, 686 k-points, spin-polarised, 1 step): 5 to 9 s each on 16 vCPUs (AMD EPYC), summing to 38 s."]}}